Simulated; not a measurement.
{"material": "amorphous SiO₂/largely crystalline HfO₂ with an oxide layer of 50% Nb and 50% Sn", "family": "dipole layers between amorphous silica and largely crystalline hafnia", "design": {"dopant": "Sn", "codopant": "Nb", "share": 50}, "added_cations_1e14_per_cm2": {"Nb": 3.63, "Sn": 3.63}, "method": "Learned potentials made this structure. NEP89 quenched the two films, and PET-MAD relaxed them, and then, with every mass set to 25 u, melted the middle of the stack at 5000 K, held it at 3200 K for 4.5 ps, cooled it to 1400 K in 9 ps and then to 100 K, and relaxed it. r²SCAN at 500 eV (PAW, Γ point, dipole correction) then relaxed it for up to 12 steps, towards 0.12 eV/Å. Atoms tagged 0 stayed where the potentials put them, and those tagged 2 moved as one body. The undoped stacks' and crystalline oxides' values were calculated beforehand in the DFT code, with the same PAW files. A threshold shift is the vacuum step of a blank, which is the same stack with a layer of HfO₂, less this stack's.", "check_against_measurements": "This method missed its check: for six elements, differences between mean shifts were 0.32 V off, where 0.25 was allowed and predicting no change gives 0.44. That supports a large change's direction, and not its size. The other quantities are unchecked. No measured shift was compared for Nb. No measured shift was compared for Sn.", "limits": "There is no silicon channel, gate metal or fixed charge, and the layer was put at the interface by hand. The potentials have no explicit long-range electrostatics. PET-MAD's energies favour large dipoles more than r²SCAN's do, so it probably exaggerates differences between layers. The slab's free faces can set its gap. The melt's height is fixed by an assumed volume for each oxide, which the added thickness mostly repeats.", "note": "This is one small glass. Its step scatters from glass to glass by 0.6 to 1.2 V, depending on the layer, so only the mean of many is a prediction. A state's shares are as the DFT code divides it among the atoms, and another division would give other shares.", "zero_of_the_shifts": "The blank only adds HfO₂ to HfO₂, which should shift nothing, yet its vacuum step lies 0.26 ± 0.05 V from that of the stack with no layer, for an unknown cause. So the zero of these shifts is unsure by about that much, and those from the blank were mostly more negative than the measured ones. This layer's mean shift is negative from the blank and positive from the stack with no layer, so the calculation doesn't show which way it moves a threshold.", "threshold_shift_of_all_cells_V": {"mean": -0.095, "standard_error": 0.073, "cells": 119, "mean_from_the_stack_with_no_layer": 0.182}, "r2SCAN": {"vacuum_step_hafnia_less_silica_eV": -1.536, "slab_gap_eV": 3.122, "highest_filled_state_shares": {"O": 0.94, "Si": 0.0, "Hf": 0.05, "Sn": 0.0, "Nb": 0.0}, "lowest_empty_state_shares": {"O": 0.53, "Si": 0.03, "Hf": 0.02, "Sn": 0.33, "Nb": 0.09}, "threshold_shift_V": 0.482, "largest_force_left_eV_per_angstrom": 0.098, "dopants": {"Nb": {"effective_coordination_number": 4.46, "oxygen_bond_angstrom": 1.906, "share_of_its_oxygens_on_Si": 0.12, "share_of_its_oxygens_on_Hf": 0.53}, "Sn": {"effective_coordination_number": 4.5, "oxygen_bond_angstrom": 1.978, "share_of_its_oxygens_on_Si": 0.29, "share_of_its_oxygens_on_Hf": 0.35}}, "Si_O_Si_bridges": 44, "oxygens_on_one_Si": 8, "O_O_bonds": 0}, "structure_from_the_learned_potentials": {"cell_angstrom": [10.5, 10.5, 30.0], "elements": "O Si O O O Si Si Si Si O O Si O O Si O O Si O O O Si O O O O O Si Si Si O O O O O Si O Si O Si O O O Si Si O O O Si Si O O Si O Si O O O O O O Si O O Si O O O O O O Si Hf O O Hf O Hf O Hf O O Hf O Hf O O O O O Hf Hf Hf O O Hf O O O Hf O Hf O Hf O O O O Hf Hf Hf Hf O Hf O O O Hf O O O O O Hf O Hf O O O O Hf O O O O Hf O O O O O Hf O O O O Sn Sn O O O O Nb O O Nb O Sn O O Nb O O O O O O O Nb Sn", "tags": "00010110100001111010110111100011010001011100000110011110100001100101011122221121112222111111222122112222111122111222211221212211111221112122221111111111111111111111111111", "positions_angstrom": [[9.705, 2.914, 5.486], [5.353, 4.503, 6.897], [2.316, 9.972, 6.011], [6.189, 3.37, 10.697], [0.91, 6.389, 7.827], [9.199, 6.336, 12.202], [2.531, 8.488, 10.946], [0.956, 6.766, 6.228], [1.666, 6.939, 13.152], [6.154, 0.969, 8.093], [7.594, 1.298, 5.924], [10.492, 2.656, 8.637], [0.578, 3.699, 7.541], [6.891, 8.41, 10.259], [4.795, 2.6, 11.098], [1.644, 7.423, 10.116], [2.19, 9.968, 10.36], [9.18, 1.547, 6.263], [5.379, 10.291, 10.378], [6.654, 5.392, 6.518], [1.126, 3.57, 11.798], [0.016, 0.302, 14.689], [1.204, 1.643, 9.015], [10.153, 10.227, 13.217], [4.121, 8.101, 10.798], [5.056, 1.638, 12.358], [9.212, 4.705, 12.127], [7.882, 5.614, 7.523], [3.874, 9.891, 6.548], [2.011, 6.292, 9.013], [0.056, 6.818, 12.93], [6.492, 5.998, 10.329], [5.508, 2.968, 6.38], [9.19, 0.772, 15.489], [10.183, 0.298, 5.913], [0.75, 9.684, 6.476], [4.953, 0.424, 5.845], [7.645, 7.073, 9.827], [9.308, 1.839, 7.862], [2.355, 4.494, 11.343], [10.164, 0.062, 10.517], [3.735, 3.718, 11.536], [0.666, 5.363, 5.404], [6.073, 1.426, 6.527], [3.725, 6.947, 6.71], [9.153, 5.271, 6.679], [5.13, 4.514, 8.518], [2.15, 4.88, 9.763], [10.047, 3.457, 11.525], [10.303, 4.247, 6.22], [4.221, 5.457, 6.253], [9.857, 3.373, 9.92], [0.956, 0.079, 9.484], [7.896, 0.132, 11.967], [6.328, 4.551, 9.625], [3.804, 10.355, 8.112], [9.552, 2.084, 12.195], [2.442, 7.147, 5.774], [4.506, 8.368, 6.473], [0.769, 9.697, 8.11], [0.193, 8.203, 6.011], [5.54, 8.832, 11.008], [5.789, 8.983, 12.646], [7.91, 7.113, 8.174], [4.909, 0.551, 9.062], [2.126, 8.378, 12.511], [7.689, 4.542, 8.744], [4.263, 1.881, 9.743], [3.37, 6.848, 8.306], [0.726, 9.666, 15.7], [9.028, 6.861, 10.648], [9.473, 0.483, 11.94], [0.903, 6.547, 24.157], [0.894, 2.545, 22.589], [0.903, 5.07, 22.773], [4.401, 1.293, 24.169], [9.628, 1.194, 20.636], [9.544, 10.17, 19.314], [2.652, 5.397, 24.589], [0.879, 2.362, 20.564], [2.487, 1.213, 16.895], [2.602, 4.241, 16.978], [6.15, 3.956, 23.063], [6.153, 0.145, 24.596], [0.899, 1.29, 24.169], [7.899, 10.324, 22.775], [4.384, 10.307, 19.76], [2.446, 3.736, 20.97], [3.949, 6.097, 19.516], [4.378, 6.189, 16.689], [5.695, 4.972, 19.463], [4.176, 1.711, 20.536], [7.901, 6.546, 24.16], [4.397, 7.794, 22.582], [0.901, 10.325, 22.768], [9.913, 4.995, 19.218], [2.65, 2.587, 24.543], [7.896, 2.547, 22.583], [6.282, 1.302, 20.446], [3.549, 5.271, 15.124], [6.153, 7.836, 24.537], [7.9, 1.295, 24.168], [4.402, 10.321, 22.78], [2.651, 3.955, 23.067], [9.606, 3.783, 20.946], [5.49, 8.365, 18.516], [4.288, 3.306, 19.299], [8.618, 3.418, 18.595], [6.15, 9.208, 23.065], [9.65, 9.211, 23.054], [6.262, 10.313, 19.024], [2.644, 4.579, 18.968], [0.07, 3.209, 16.278], [4.401, 6.541, 24.164], [2.644, 7.839, 24.534], [9.643, 2.591, 24.545], [7.896, 7.796, 22.574], [0.837, 7.733, 20.422], [1.24, 6.074, 19.339], [9.652, 5.402, 24.587], [4.4, 5.07, 22.774], [3.035, 8.937, 17.167], [9.651, 7.842, 24.524], [4.521, 8.023, 20.371], [4.397, 2.543, 22.584], [2.649, 9.207, 23.06], [9.531, 5.519, 17.289], [6.037, 6.577, 20.754], [9.541, 6.528, 20.484], [2.186, 3.928, 14.391], [7.765, 7.522, 20.432], [9.652, 0.147, 24.585], [6.151, 5.395, 24.588], [0.723, 9.039, 18.81], [6.276, 9.056, 20.942], [7.973, 2.445, 20.367], [2.646, 0.145, 24.588], [7.485, 5.9, 18.807], [7.9, 5.074, 22.772], [0.903, 7.796, 22.571], [6.148, 2.588, 24.538], [9.649, 3.958, 23.068], [6.491, 3.856, 20.878], [2.631, 8.514, 20.906], [0.1, 0.84, 17.991], [2.408, 5.824, 12.225], [4.722, 8.059, 16.756], [6.351, 0.406, 13.108], [2.297, 1.069, 20.393], [4.931, 5.924, 13.849], [6.36, 1.164, 14.876], [4.506, 3.241, 15.475], [1.772, 2.825, 15.771], [8.041, 0.981, 18.541], [7.762, 3.2, 16.075], [5.887, 2.403, 16.265], [9.696, 8.972, 20.96], [9.172, 2.023, 17.067], [7.938, 6.943, 12.994], [7.209, 6.19, 15.696], [1.627, 10.127, 17.262], [2.221, 6.732, 14.642], [1.164, 1.419, 14.558], [6.093, 4.084, 17.62], [0.85, 3.536, 18.937], [5.546, 1.053, 17.495], [7.969, 8.956, 18.974], [5.83, 8.684, 15.271], [7.764, 5.048, 16.986], [6.37, 7.172, 14.084]]}, "structure_after_r2SCAN": {"cell_angstrom": [10.5, 10.5, 30.0], "elements": "O Si O O O Si Si Si Si O O Si O O Si O O Si O O O Si O O O O O Si Si Si O O O O O Si O Si O Si O O O Si Si O O O Si Si O O Si O Si O O O O O O Si O O Si O O O O O O Si Hf O O Hf O Hf O Hf O O Hf O Hf O O O O O Hf Hf Hf O O Hf O O O Hf O Hf O Hf O O O O Hf Hf Hf Hf O Hf O O O Hf O O O O O Hf O Hf O O O O Hf O O O O Hf O O O O O Hf O O O O Sn Sn O O O O Nb O O Nb O Sn O O Nb O O O O O O O Nb Sn", "tags": "00010110100001111010110111100011010001011100000110011110100001100101011122221121112222111111222122112222111122111222211221212211111221112122221111111111111111111111111111", "positions_angstrom": [[9.705, 2.914, 5.486], [5.353, 4.503, 6.897], [2.316, 9.972, 6.011], [6.188, 3.37, 10.694], [0.91, 6.389, 7.827], [9.254, 6.353, 12.159], [2.554, 8.505, 10.92], [0.956, 6.766, 6.228], [1.726, 6.962, 13.118], [6.154, 0.969, 8.093], [7.594, 1.298, 5.924], [10.492, 2.656, 8.637], [0.578, 3.699, 7.541], [6.92, 8.407, 10.251], [4.795, 2.596, 11.087], [1.655, 7.435, 10.109], [2.199, 9.986, 10.349], [9.18, 1.547, 6.263], [5.416, 10.302, 10.367], [6.654, 5.392, 6.518], [1.116, 3.629, 11.817], [0.114, 0.36, 14.586], [1.204, 1.643, 9.015], [10.223, 10.232, 13.144], [4.141, 8.12, 10.749], [5.06, 1.621, 12.339], [9.204, 4.72, 12.124], [7.882, 5.614, 7.523], [3.874, 9.891, 6.548], [2.011, 6.292, 9.013], [0.126, 6.808, 12.871], [6.507, 5.999, 10.331], [5.508, 2.968, 6.38], [9.29, 0.837, 15.381], [10.183, 0.298, 5.913], [0.75, 9.684, 6.476], [4.953, 0.424, 5.845], [7.666, 7.067, 9.819], [9.308, 1.839, 7.862], [2.37, 4.508, 11.347], [10.156, 0.073, 10.475], [3.734, 3.704, 11.526], [0.666, 5.363, 5.404], [6.073, 1.426, 6.527], [3.725, 6.947, 6.71], [9.153, 5.271, 6.679], [5.13, 4.514, 8.518], [2.145, 4.885, 9.767], [10.047, 3.475, 11.523], [10.303, 4.247, 6.22], [4.221, 5.457, 6.253], [9.87, 3.385, 9.918], [0.961, 0.082, 9.472], [7.922, 0.131, 11.939], [6.328, 4.554, 9.625], [3.804, 10.355, 8.112], [9.563, 2.093, 12.181], [2.442, 7.147, 5.774], [4.506, 8.368, 6.473], [0.769, 9.697, 8.11], [0.193, 8.203, 6.011], [5.562, 8.836, 10.975], [5.813, 8.997, 12.61], [7.91, 7.113, 8.174], [4.909, 0.551, 9.062], [2.183, 8.404, 12.492], [7.689, 4.542, 8.744], [4.258, 1.876, 9.737], [3.37, 6.848, 8.306], [0.849, 9.75, 15.597], [9.071, 6.84, 10.596], [9.494, 0.495, 11.903], [1.038, 6.634, 24.004], [1.029, 2.632, 22.436], [1.038, 5.157, 22.62], [4.536, 1.38, 24.016], [9.761, 1.297, 20.483], [9.67, 10.266, 19.165], [2.787, 5.483, 24.436], [1.01, 2.462, 20.414], [2.623, 1.278, 16.718], [2.701, 4.319, 16.83], [6.285, 4.043, 22.91], [6.288, 0.232, 24.442], [1.034, 1.377, 24.016], [8.034, 10.41, 22.622], [4.514, 10.411, 19.61], [2.572, 3.84, 20.816], [4.075, 6.204, 19.37], [4.509, 6.239, 16.606], [5.83, 5.076, 19.32], [4.316, 1.811, 20.379], [8.036, 6.633, 24.006], [4.532, 7.881, 22.428], [1.036, 10.412, 22.614], [10.053, 5.104, 19.08], [2.784, 2.674, 24.39], [8.031, 2.633, 22.43], [6.423, 1.392, 20.303], [3.646, 5.336, 15.033], [6.288, 7.923, 24.384], [8.035, 1.382, 24.014], [4.537, 10.408, 22.627], [2.786, 4.041, 22.914], [9.744, 3.887, 20.799], [5.624, 8.449, 18.383], [4.418, 3.424, 19.154], [8.768, 3.513, 18.447], [6.285, 9.295, 22.912], [9.785, 9.298, 22.9], [6.385, 10.407, 18.875], [2.772, 4.684, 18.819], [0.209, 3.282, 16.136], [4.536, 6.628, 24.011], [2.779, 7.926, 24.381], [9.778, 2.677, 24.392], [8.031, 7.883, 22.421], [0.965, 7.836, 20.275], [1.372, 6.177, 19.201], [9.787, 5.488, 24.434], [4.535, 5.157, 22.621], [3.147, 8.986, 17.062], [9.786, 7.928, 24.371], [4.644, 8.102, 20.232], [4.532, 2.629, 22.431], [2.784, 9.294, 22.906], [9.683, 5.62, 17.145], [6.168, 6.664, 20.616], [9.674, 6.644, 20.329], [2.361, 3.954, 14.239], [7.89, 7.617, 20.279], [9.787, 0.233, 24.432], [6.286, 5.482, 24.434], [0.834, 9.124, 18.666], [6.408, 9.143, 20.787], [8.104, 2.543, 20.221], [2.781, 0.231, 24.435], [7.63, 5.991, 18.674], [8.035, 5.16, 22.619], [1.038, 7.882, 22.417], [6.283, 2.674, 24.385], [9.784, 4.045, 22.915], [6.63, 3.952, 20.723], [2.76, 8.602, 20.753], [0.243, 0.938, 17.85], [2.494, 5.853, 12.203], [4.825, 8.114, 16.646], [6.383, 0.416, 13.071], [2.436, 1.18, 20.246], [5.019, 6.003, 13.754], [6.48, 1.245, 14.796], [4.627, 3.32, 15.382], [1.907, 2.874, 15.619], [8.173, 1.083, 18.391], [7.909, 3.293, 15.927], [6.022, 2.512, 16.168], [9.83, 9.079, 20.81], [9.305, 2.111, 16.919], [8.026, 7.043, 12.926], [7.33, 6.275, 15.584], [1.766, 10.208, 17.146], [2.272, 6.764, 14.613], [1.245, 1.489, 14.407], [6.256, 4.163, 17.494], [0.984, 3.637, 18.79], [5.653, 1.165, 17.391], [8.105, 9.057, 18.826], [5.955, 8.76, 15.198], [7.93, 5.128, 16.852], [6.456, 7.245, 14.002]]}, "run_times": ["melt and quench of 2 cells with the learned potential PET-MAD, 64 runs (170 atoms): 2,131 to 8,545 s each on 4 vCPUs (AMD EPYC, Intel Xeon).", "r²SCAN relaxation, 128 runs (170 atoms): 104 to 881 s each on 16 vCPUs (AMD EPYC, Intel Xeon).", "HSE06 single point, 3 runs (170 atoms): 659 to 1,040 s each on 16 vCPUs (AMD EPYC, Intel Xeon)."]}